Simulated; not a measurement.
{"formula": "Cs6PdSb2", "space_group": "R-3m", "property": "band gap", "method": {"name": "HSE06, without phonons or spin–orbit coupling, but for the values that name the coupling", "program": "dft", "known_error": "In our tests on nine compounds of Pd, Pt or Ir without moments, none an oxide, fluoride or chloride, HSE06 missed the measured gap by 0.3 eV on average, either way."}, "notes": ["The change that spin–orbit coupling makes to the gap is from HSE06 made self-consistent with it.", "Coordinates of k are in the reciprocal axes of the conventional cell."], "caution": "The crystal's structure or ground state is in some doubt; see the notes after the results.", "structure": {"cell": {"a": 6.4, "c": 33.614}, "sites": [["Cs", "6c", 0, 0, 0.1939], ["Cs", "6c", 0, 0, 0.3079], ["Cs", "6c", 0, 0, 0.4216], ["Pd", "3a", 0, 0, 0], ["Sb", "6c", 0, 0, 0.0801]], "relaxed_in": "r²SCAN+rVV10", "starting_structure": "a guess, made by putting other elements into a known structure and scaling its cell"}, "values": {"band_gap_eV": 0.38, "gap_type": "indirect", "valence_top_at": "zone-boundary point k = (0.5, 0, 0.5)", "conduction_bottom_at": "Γ", "least_direct_gap_eV": 0.74, "least_direct_gap_at": "Γ", "band_gap_with_spin_orbit_eV": 0.37, "least_direct_gap_with_spin_orbit_eV": 0.58}, "ground_state": {"method": "r²SCAN+rVV10", "program": "dft", "energy_above_hull_meV_per_atom": 55, "band_gap_eV": 0.0, "band_gap_with_spin_orbit_eV": 0.0, "magnetic_order": "none"}, "notes_on_the_results": {"notes": ["The remaining notes are on the crystal's structure and ground state.", "The ground state's bands, in r²SCAN+rVV10, touch or overlap only slightly, and that functional can close a real gap."]}, "run_times": {"this_property": ["HSE06 single point with band energies, 6 runs (9 atoms): from 13 s (16 k-points, bands at 4 k-points) to 49 s (49 k-points, bands at 3 k-points) on 16 vCPUs (Intel Xeon), summing to 3.0 min.", "HSE06+SOC single point with band energies, 2 runs (9 atoms, 25 k-points): 79 s (bands at 1 k-point) and 2.1 min (bands at 3 k-points) on 32 vCPUs (Intel Xeon).", "Together these used 2.6 vCPU-hours."]}}